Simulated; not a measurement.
{"formula": "RbLi2SbS4", "space_group": "I-42m", "property": "effective masses", "method": {"name": "r²SCAN+rVV10 without spin–orbit coupling or phonons, as the bare bands' conductivity masses, averaged over each edge's carriers at 300 K", "program": "The DFT code and BoltzTraP2 26.3.1", "known_error": "In our tests against HSE06 with spin–orbit coupling, r²SCAN's mean masses were 8% off for the electrons of 12 semiconductors and 13% off for the holes of nine, which were mostly too light."}, "notes": ["A carrier's mass is the harmonic mean over directions.", "The distance to the next band is the least at one k-point, among the states within 0.1 eV of the edge.", "Coordinates of k are in the reciprocal axes of the conventional cell.", "The remaining notes are on the crystal's structure and ground state.", "The gap in r²SCAN+rVV10 is typically 20 to 30% too narrow, by our tests."], "values": {"electron_mass_mₑ": 0.75, "electron_masses_by_direction_mₑ": {"in the ab plane": 0.81, "along c": 0.66}, "electron_density_of_states_mass_mₑ": 0.71, "effective_density_of_conduction_states_at_300_K_per_cm3": 1.5e+19, "conduction_bottom_at": "zone-boundary point k = (0, 0, 1)", "distance_to_the_next_conduction_band_eV": 1.67, "hole_mass_mₑ": 2.8, "hole_masses_by_direction_mₑ": {"in the ab plane": 2.6, "along c": 3.1}, "hole_density_of_states_mass_mₑ": 4.3, "effective_density_of_valence_states_at_300_K_per_cm3": 2.3e+20, "valence_top_at": "zone-boundary point k = (0, 0, 1)", "distance_to_the_next_valence_band_eV": 0.0}, "structure": {"cell": {"a": 6.791, "c": 8.517}, "sites": [["Rb", "2a", 0, 0, 0], ["Li", "4d", 0, 0.5, 0.25], ["Sb", "2b", 0, 0, 0.5], ["S", "8i", 0.1981, 0.1981, 0.3395]], "relaxed_in": "r²SCAN+rVV10", "starting_structure": "a calculated one from the Alexandria database"}, "ground_state": {"method": "r²SCAN+rVV10", "program": "dft", "energy_above_hull_meV_per_atom": 4, "magnetic_order": "none"}, "run_times": {"this_property": ["r²SCAN+rVV10 single point with band energies, 3 runs (8 atoms, 75 k-points): from 7 s (bands at 5 k-points) to 22 s (bands at 1 k-point) on 4 vCPUs (Intel Xeon), summing to 42 s.", "r²SCAN+rVV10 single point with band energies, 4 runs (8 atoms, 75 k-points): from 7 s (bands at 101 k-points) to 31 s (bands at 320 k-points) on 16 vCPUs (Intel Xeon), summing to 65 s.", "BoltzTraP2, band interpolation and Boltzmann transport (8 atoms, 4 bands, 306 irreducible k-points): 12 s on 4 vCPUs (AMD EPYC).", "Together these used 21 vCPU-minutes."]}}